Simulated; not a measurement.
{"formula": "CuSi64", "space_group": "R-3m", "property": "surface energy and work function", "of": {"face": "(1 0 -1 1)", "termination": "8 Si, with 8 Si at 1.36 Å, 8 Si at 2.71 Å, 8 Si at 4.09 Å and Cu at 4.78 Å beneath it as cut"}, "method": {"name": "r²SCAN on a slab", "program": "dft", "known_error": "In our r²SCAN tests, work functions were 0.2 eV too low on average and up to 0.7 (37 faces of 16 crystals), and five elements' mean surface energies within 21% of measurement; compounds' are untested."}, "notes": ["The surface stress is rough: in our test on one face of a metal, it went from 0.8 to 1.9 N/m with the mesh and the thickness.", "The cut breaks 13.4 Si–Si (2.36 Å) bonds per nm², for the two new faces together.", "The slab is bare and stoichiometric. A learned potential (PET-OMat) chose its cut and starting positions, from which r²SCAN relaxed it. A reconstruction may have been missed, and no other thickness was tried."], "caution": "Some of these results are doubtful; see the notes after them.", "values": {"surface_energy_J_per_m2": 1.43, "work_function_eV": 4.68, "tensile_surface_stress_averaged_over_directions_N_per_m": 0.7, "outer_atoms_move_out_from_slab_middle_A": {"Si": {"least": -0.6, "greatest": 0.15}}}, "structure": {"cell": {"a": 15.425, "c": 18.892}, "sites": [["Cu", "3a", 0, 0, 0], ["Si", "6c", 0, 0, 0.186], ["Si", "6c", 0, 0, 0.3113], ["Si", "18h", 0.0831, 0.9169, 0.3538], ["Si", "18h", 0.083, 0.917, 0.4787], ["Si", "18h", 0.0839, 0.9161, 0.8535], ["Si", "18h", 0.0867, 0.9133, 0.9783], ["Si", "18h", 0.1649, 0.8351, 0.6434], ["Si", "18h", 0.1665, 0.8335, 0.5189], ["Si", "36i", 0.0003, 0.2505, 0.8119], ["Si", "36i", 0.0004, 0.2501, 0.3128]], "relaxed_in": "r²SCAN", "starting_structure": "a calculated one from the Open Quantum Materials Database", "slab": {"atoms": 65, "thickness_A": 10.9, "surface_cell": {"a": 10.91, "b": 10.91, "gamma": 90.0}}}, "ground_state": {"method": "r²SCAN", "program": "dft", "energy_above_hull_meV_per_atom": 30, "magnetic_order": "none"}, "notes_on_the_results": {"notes": ["Relaxing forms new Si–Si bonds of 2.31 Å in place of severed ones.", "It moves Si atoms by up to 1.2 Å, so the values are of a face that has rearranged, and may no longer end as it was cut.", "The remaining notes are on the crystal's structure and ground state.", "The ground state's Fermi level lies about 0.2 eV above a gap of about 0.6 eV, with 1 electron between them for every 65 atoms."]}, "run_times": {"this_property": ["The learned potential PET-OMat, first guess at the structure, which DFT may not use (65 atoms): 8 s on 4 vCPUs (Intel Xeon).", "The learned potential PET-OMat, screening and relaxations of candidate slabs, 6 runs: from 12 s (at most 112 atoms) to 17 min (at most 200 atoms, 11 faces) on 16 vCPUs (AMD EPYC), summing to 26 min.", "r²SCAN relaxation in a fixed cell (65 atoms, 16 k-points, cell with vacuum, 6 steps): 5 s on one H100 GPU.", "r²SCAN relaxation in a fixed cell, 3 runs (130 atoms, 12 k-points, cell with vacuum): from 75 s (5 steps) to 5.9 min (7 steps) on 16 vCPUs, summing to 9.5 min.", "r²SCAN single point, 7 runs: from 30 s (65 atoms, 25 k-points, cell with vacuum) to 4.6 min (130 atoms, 20 k-points, cell with vacuum) on 16 vCPUs, summing to 19 min.", "Together these used 15 vCPU-hours and 5 s of an H100.", "These runs were for 4 cuts of its faces together."]}}